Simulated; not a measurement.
{"series": "Al(CH3)3F* + RuF4* → Al(CH3)2F* + Ru(CH3)F4*, on the clean faces of conductors", "what_changes": "the face", "about": "These values are gathered from the members' own records, and the series may have further members that aren't given here. A pair of members is compared in the methods that have both. The methods disagree on it if two put it in opposite orders, each by more than any stated margin, and it's otherwise too close to tell if one is within that margin. Signs are counted likewise. A percentage is null where the mean size is within the margin. Agreement between methods doesn't show that they're right.", "quantities": [{"quantity": "the barrier, as the rise from the reactants to the highest of them, the top and the products, in eV", "methods_and_checks": ["Plane-wave PAW DFT. rev-vdW-DF2 made the structures and vibrations, from starts that learned potentials proposed, and r²SCAN+rVV10, optB88-vdW and RPBE are single points on those structures. optB88-vdW is close kin to rev-vdW-DF2, so their agreement shows little, and RPBE has no dispersion, so it binds large fragments too weakly. A star marks what is adsorbed. Each fragment is alone in its cell on a clean face, where a film that grows is crowded and rough. Energies are electronic, with no zero-point energy unless they say so. Against 15 barriers of small molecules on Ru, Rh, Ir and NiAl, derived from measurements (three are those of functionals that match molecular beams, one of them RPBE), the mean absolute error was 0.41 eV (46% of the mean size) in rev-vdW-DF2, 0.50 (55%) in r²SCAN+rVV10, 0.35 (39%) in optB88-vdW and 0.16 (18%) in RPBE. On average rev-vdW-DF2 put the 7 from the gas 0.56 eV (77%) too low, the 5 splittings on the surface 0.29 eV (31%) too low and the 3 recombinations 0.28 eV (22%) too high. In rev-vdW-DF2, 29 differences between them of over 0.2 eV (0.87 on average) were 58% off, and 86% had the right sign. So rev-vdW-DF2 missed our pass mark (0.2 eV and 25%, with differences under 50% off and 85% right in sign). RPBE met it. Trends between faces are barely tested. No measured case had a halogen, a precursor or a large ligand, or was on Mo or a silicide. In all 26 whole reactions that were checked against tabulated enthalpies (of metal halides, carbonyls and RuO₄), all four methods put the way from the gaseous precursor to the film too far uphill, by a mean 1.6 to 1.9 eV a molecule (47% to 57% of the mean size). Their spread doesn't show this error, and how it's shared among the steps is unknown."], "members": [{"member": "Ru(0001)", "note": "On the lowest proposed path DFT couldn't converge this step's saddle, so the barrier is only an estimate, which may be too high or too low. Further bonds part past its top. Al(CH3)3F* is 1.31 eV higher in rev-vdW-DF2 in the lowest pose found with no bond past the usual limit. Al(CH3)3F* has a pose 0.19 eV lower in rev-vdW-DF2 that counts as broken, though its Al–C distance is only 2.76 Å, so its energy depends on where a bond is taken to end. ", "r²SCAN+rVV10": 1.47, "optB88-vdW": 1.29, "RPBE": 1.41}, {"member": "RuAl(100)", "note": "On the lowest proposed path DFT couldn't converge this step's saddle, so the barrier is only an estimate, which may be too high or too low. ", "rev-vdW-DF2": 1.12, "r²SCAN+rVV10": 1.15, "optB88-vdW": 0.99, "RPBE": 1.12}, {"member": "RuAl(110)", "note": "Further bonds part past its top. Al(CH3)3F* is 0.11 eV higher in rev-vdW-DF2 in the lowest pose found with no bond past the usual limit. RuF4* has a moment, but r²SCAN+rVV10 would make the whole slab a magnet. So that method ran without spin, and its energy includes rev-vdW-DF2's change with spin, of -0.00 eV. ", "rev-vdW-DF2": 1.01, "r²SCAN+rVV10": 0.88, "optB88-vdW": 0.85, "RPBE": 0.89}]}, {"quantity": "the reaction's energy, in eV", "methods_and_checks": ["Plane-wave PAW DFT. rev-vdW-DF2 made the structures and vibrations, from starts that learned potentials proposed, and r²SCAN+rVV10, optB88-vdW and RPBE are single points on those structures. optB88-vdW is close kin to rev-vdW-DF2, so their agreement shows little, and RPBE has no dispersion, so it binds large fragments too weakly. A star marks what is adsorbed. Each fragment is alone in its cell on a clean face, where a film that grows is crowded and rough. Energies are electronic, with no zero-point energy unless they say so. Against 9 binding energies of H, O and small molecules on Ru, Rh and Ir, derived from measurements, the mean absolute error was 0.33 eV (29% of the mean size) in rev-vdW-DF2, 0.49 (43%) in r²SCAN+rVV10, 0.33 (29%) in optB88-vdW and 0.29 (25%) in RPBE. In rev-vdW-DF2, all of them were too strong. RPBE's error is mostly that of NH₃ and two alkanes, which it binds too weakly or not at all. In rev-vdW-DF2, 7 differences between them of over 0.2 eV (0.61 on average) were 25% off, and 100% had the right sign. So rev-vdW-DF2 missed our pass mark (0.2 eV and 25%, with differences under 50% off and 85% right in sign). Trends between faces are barely tested. No measured case had a halogen, a precursor or a large ligand, or was on Mo or a compound. In all 26 whole reactions that were checked against tabulated enthalpies (of metal halides, carbonyls and RuO₄), all four methods put the way from the gaseous precursor to the film too far uphill, by a mean 1.6 to 1.9 eV a molecule (47% to 57% of the mean size). Their spread doesn't show this error, and how it's shared among the steps is unknown."], "members": [{"member": "RuAl(100)", "rev-vdW-DF2": 0.1, "r²SCAN+rVV10": 0.19, "optB88-vdW": 0.06, "RPBE": -0.16}, {"member": "RuAl(110)", "note": "Al(CH3)3F* is 0.11 eV higher in rev-vdW-DF2 in the lowest pose found with no bond past the usual limit. RuF4* has a moment, but r²SCAN+rVV10 would make the whole slab a magnet. So that method ran without spin, and its energy includes rev-vdW-DF2's change with spin, of -0.00 eV.", "rev-vdW-DF2": -0.6, "r²SCAN+rVV10": -0.68, "optB88-vdW": -0.61, "RPBE": -0.69}], "agreement": {"margin": 0.05, "all methods but RPBE": {"on_each_member's_sign": {"agree": 2, "disagree": 0}, "on_each_pair's_order": {"agree": 1, "disagree": 0}}, "all methods": {"on_each_member's_sign": {"agree": 1, "disagree": 1}, "on_each_pair's_order": {"agree": 1, "disagree": 0}}, "r²SCAN+rVV10 against rev-vdW-DF2": {"on_each_member's_sign": {"agree": 2, "disagree": 0}, "on_each_pair's_order": {"agree": 1, "disagree": 0}, "mean_difference": 0.005, "mean_absolute_difference_as_percent_of_the_mean_size": 24.3, "mean_absolute_difference_in_changes_between_members_as_percent_of_their_mean_size": 24.3}, "optB88-vdW against rev-vdW-DF2": {"on_each_member's_sign": {"agree": 2, "disagree": 0}, "on_each_pair's_order": {"agree": 1, "disagree": 0}, "mean_difference": -0.025, "mean_absolute_difference_as_percent_of_the_mean_size": 7.1, "mean_absolute_difference_in_changes_between_members_as_percent_of_their_mean_size": 4.3}, "RPBE against rev-vdW-DF2": {"on_each_member's_sign": {"agree": 1, "disagree": 1}, "on_each_pair's_order": {"agree": 1, "disagree": 0}, "mean_difference": -0.175, "mean_absolute_difference_as_percent_of_the_mean_size": 50.0, "mean_absolute_difference_in_changes_between_members_as_percent_of_their_mean_size": 24.3}}}]}